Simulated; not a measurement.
{"formula": "LiMn3F7", "space_group": "Cmcm", "property": "band gap", "method": {"name": "HSE06, without phonons or spin–orbit coupling", "program": "dft"}, "notes": ["Whether the gap is direct is judged in the zone of the magnetic cell, which is twice as large as the crystal's primitive cell and folds its bands.", "Excitations within a partly filled d shell can absorb light far below this gap.", "The remaining notes are on the crystal's structure and ground state.", "r²SCAN+U can choose the wrong magnetic order, or give one to a crystal that really has none."], "caution": "The crystal's structure or ground state is in some doubt; see the notes after the results.", "values": {"band_gap_eV": 5.05, "gap_type": "indirect, but nearly direct", "least_direct_gap_eV": 5.07, "sizes_of_the_largest_moments_within_atomic_spheres_μB": {"Mn": 4.35}}, "structure": {"cell": {"a": 7.282, "b": 10.038, "c": 6.999}, "sites": [["Li", "4a", 0, 0, 0], ["Mn", "4b", 0, 0.5, 0], ["Mn", "8g", 0.2251, 0.2289, 0.25], ["F", "4c", 0, 0.0917, 0.25], ["F", "4c", 0, 0.3724, 0.25], ["F", "4c", 0, 0.6375, 0.25], ["F", "16h", 0.23, 0.1254, 0.5277]], "relaxed_in": "r²SCAN+U (U = 1.7 eV on Mn)", "starting_structure": "a calculated one from the Alexandria database"}, "ground_state": {"method": "r²SCAN+U", "program": "dft", "energy_above_hull_meV_per_atom": 64, "band_gap_eV": 3.86, "magnetic_order": "antiferromagnetic"}, "notes_on_the_results": {"notes": ["The remaining notes are on the crystal's structure and ground state.", "In rougher runs, whose k-points may differ, another magnetic order lies only 2.8 meV per Mn above the one that is given, and has a gap in r²SCAN+U that is about 0.3 eV narrower."], "on_the_method": {"known_error": "We have no test on such salts of divalent manganese, and in our tests on ten ionic halides without moments, to which it gave 4 to 6 eV, HSE06 was 1.1 to 2.6 eV narrower than the measured band gap."}}, "run_times": {"this_property": ["HSE06 single point with band energies (44 atoms, 18 k-points, bands at 6 k-points, spin-polarised): 81 s on 32 vCPUs (Intel Xeon)."]}}